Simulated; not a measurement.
{"formula": "Tl2U3O8(TeO3)2", "space_group": "P-1", "property": "refractive index and optical absorption", "method": {"name": "r²SCAN by independent particles, moved to HSE06's gap, without excitons, local fields, phonons or spin–orbit coupling", "program": "dft", "known_error": "In our tests on 54 crystals with direct gaps over 1.2 eV, it missed the refractive index measured below the gap by 3% on average, while Abbe numbers were about a quarter too high, and absorption near the edge was often only half the measured."}, "notes": ["The onsets share the error of HSE06's gap.", "The remaining notes are on the crystal's structure and ground state.", "Where empty 5f levels set the gap, that in r²SCAN can be far narrower than a hybrid functional's, and we haven't tested it against measurement.", "With spin–orbit coupling a gap in r²SCAN is usually too narrow, so it needn't be nearer the real one than the gap without."], "caution": "Some of these results are doubtful; see the notes after them.", "structure": {"cell": {"a": 7.004, "b": 7.154, "c": 8.122, "alpha": 105.92, "beta": 101.57, "gamma": 99}, "sites": [["Tl", "2i", 0.2963, 0.6136, 0.1654], ["U", "1a", 0, 0, 0], ["U", "2i", 0.3978, 0.8296, 0.7634], ["Te", "2i", 0.1601, 0.318, 0.4843], ["O", "2i", 0.0398, 0.2183, 0.9255], ["O", "2i", 0.0361, 0.7951, 0.7338], ["O", "2i", 0.1961, 0.5854, 0.4877], ["O", "2i", 0.3191, 0.9888, 0.0261], ["O", "2i", 0.3605, 0.2567, 0.372], ["O", "2i", 0.3816, 0.0352, 0.6753], ["O", "2i", 0.3977, 0.6093, 0.8383]], "relaxed_in": "r²SCAN", "starting_structure": "a guess, made by putting other elements into another crystal's structure, and relaxing or resizing it with learned potentials"}, "values": {"refractive_index_at_long_wavelengths": 1.98, "electronic_permittivity": 3.94, "refractive_index_at_589_nm": 2.04, "refractive_index_at_589_nm_by_polarisation": {"nearly perpendicular to the ab plane": 1.98, "at 38° from a": 2.04, "at 29° from b": 2.09}, "birefringence_at_long_wavelengths": 0.112, "birefringence_at_589_nm": 0.112, "abbe_number": 25, "onset_of_direct_absorption_at_1_per_μm_eV": 3.99, "onset_above_band_gap_eV": 0.18, "onset_of_direct_absorption_at_10_per_μm_eV": 4.45, "direct_absorption_at_589_nm_per_μm": 0, "efficiency_of_an_ideal_solar_cell_0.5_μm_thick_by_direct_absorption_percent": 0.0}, "ground_state": {"method": "r²SCAN", "program": "dft", "energy_above_hull_meV_per_atom": 0, "magnetic_order": "none"}, "notes_on_the_results": {"notes": ["Every transition is moved up by 1.65 eV, which makes the least direct gap 3.88 eV, as in HSE06. The band gap in HSE06 is 3.81 eV, and without phonons nothing is absorbed between the two.", "The transition across r²SCAN's least direct gap, at Γ, is forbidden or nearly so: its Kane energy 2|p|²/m is under 0.01 eV. No transition at that point up to 3.0 eV higher has a mean Kane energy of 1 eV.", "Some polarisation reaches 1 per μm at 3.96 eV, and at 4.33 eV all of them do, a spread of 0.37 eV. The first polarisation lies at 6° from a and the last at 25° from b, 89° apart.", "Up to 11 eV, the mean ε₂, smoothed by 0.1 eV, has peaks of 2.6 at 4.9 eV and 4.8 at 8.6 eV.", "Local fields, which are strong in a molecule or a molecular ion, would lower the index most along its bonds, and can halve the birefringence. With an empty 5f shell, the real absorption can begin far under HSE06's gap. UO₃'s begins about 1 eV under it (Wei et al., Chem. Sci. 16, 6744, 2025), and uranyl salts absorb from 2.5 eV (Skrodzki et al., Sci. Rep. 8, 11629, 2018), though our HSE06 gives UO₂F₂ a gap of 5.0 eV. If p, d or f levels of Tl, uranium and Te form a band edge, spin–orbit coupling mixes them, which can brighten a weak or forbidden transition, though not one that parity forbids, and can shrink the spread between polarisations. r²SCAN misplaces the f levels of uranium, so the transitions from or to them are unreliable.", "Spin–orbit coupling, which is left out, narrows the least direct gap by 0.30 eV, and may move the onsets by as much.", "A uranyl group also absorbs light from about 2.5 eV (Skrodzki et al., 2018, Sci. Rep. 8, 11629), by an excitation within the group, which a band gap leaves out."]}, "run_times": {"this_property": ["HSE06 single point with band energies (21 atoms, 36 k-points, bands at 7 k-points): 1.7 min on 32 vCPUs (AMD EPYC).", "r²SCAN single point with independent-particle optics (21 atoms, 48 k-points, 203 bands, k·p interpolation between the k-points): 54 s on 16 vCPUs (Intel Xeon).", "r²SCAN single point with independent-particle optics (21 atoms, 48 k-points, 1 k-point for the optics, 69 empty bands): 22 s on 16 vCPUs (Intel Xeon).", "Together these used 74 vCPU-minutes."]}}